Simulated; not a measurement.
{"formula": "BeZnSi2P4", "space_group": "I-4", "property": "point defect", "of": {"defect": "P vacancy"}, "method": {"name": "DD-RSH-CAM supercell at one k-point, with the atoms held where r²SCAN left them after a search in PBEsol, and corrected for its size", "program": "VASP 6.6.1, with our DFT code for the band gap and the permittivities, and pydefect 0.10.1 for the correction", "known_error": "Seven anion vacancies' levels were 0.2 eV from measured ones on average."}, "notes": ["Charges from +3 to −3 were calculated, in a supercell of 48 atoms whose images lie 9.8 Å apart. There, at one mean-value k-point, away from Γ, VASP relaxed 19 defect structures with PBEsol, and then, with r²SCAN, the best at each charge that the defect held. A relaxation stops, often at its first step in the second functional, once it is predicted to gain under 4 meV more in the first or 8 meV in the second, and that gain is counted. One that runs out of steps may have up to 50 meV left. The size correction (after Kumagai and Oba) uses a static permittivity of 10.5 to 10.8 by axis.", "VASP then ran DD-RSH-CAM on four of the defect's structures and on the perfect cell, with the atoms held. Those are the states that were stable in r²SCAN or might become so, and the hybrid hasn't tested any other charge. The valence-band top is the perfect cell's highest level, moved by r²SCAN's step from its k-point to the true top, and the gap of 2.0 eV is DD-RSH-CAM's by our DFT code. DD-RSH-CAM's share of exact exchange falls from 100% at short range to 11% at long range, which is the inverse of the crystal's electronic permittivity, and is half way between at 0.4 Å.", "The remaining notes are on the crystal's structure and ground state.", "The gap in r²SCAN is typically 20 to 30% too narrow, by our tests."], "structure": {"cell": {"a": 5.242, "c": 10.356}, "sites": [["Be", "2a", 0, 0, 0], ["Zn", "2c", 0, 0.5, 0.25], ["Si", "2b", 0, 0, 0.5], ["Si", "2d", 0, 0.5, 0.75], ["P", "8g", 0.2372, 0.2519, 0.8803]], "relaxed_in": "r²SCAN", "starting_structure": "a calculated one from the Open Quantum Materials Database"}, "values": {"host_band_gap_eV": 2.01, "stable_charges": [1, 0, -1], "transition_levels": [{"charges": "+1/0", "above_valence_band_eV": 0.82, "below_conduction_band_eV": 1.2}, {"charges": "0/-1", "above_valence_band_eV": 1.34, "below_conduction_band_eV": 0.67}]}, "ground_state": {"method": "r²SCAN", "program": "our DFT code", "energy_above_hull_meV_per_atom": 10, "magnetic_order": "none"}, "notes_on_the_results": {"notes": ["As the Fermi level rises through the gap, the defect's charge goes from +1 to 0, then −1. (+1/0) lies 0.82 eV above the valence-band top and 1.20 eV below the conduction-band bottom. (0/−1) lies 1.34 eV above the valence-band top and 0.67 eV below the conduction-band bottom.", "Counting from the valence-band top, the study from r²SCAN's energies, in HSE06's gap of 2.0 eV, has (+1/0) at 0.97 eV; (0/−1) at 1.40 eV. That puts (+1/0) 1.00 eV and (0/−1) 0.57 eV below HSE06's conduction-band bottom.", "At a charge of +1, its nearest Be (at first 2.20 Å away) moves about 0.45 Å outwards, its 2 nearest Si (at first 2.26 Å away) move about 0.15 Å inwards, and its nearest Zn (at first 2.34 Å away) moves about 0.2 Å outwards. At a charge of 0, with one unpaired electron and 54% of the atoms' spin on two Si, its nearest Be (at first 2.20 Å away) moves about 0.4 Å outwards, its 2 nearest Si (at first 2.26 Å away) move by up to 0.2 Å inwards, and its nearest Zn (at first 2.34 Å away) moves about 0.3 Å inwards. At a charge of −1, its nearest Be (at first 2.20 Å away) moves about 0.45 Å outwards, its 2 nearest Si (at first 2.26 Å away) move about 0.15 Å inwards, and its nearest Zn (at first 2.34 Å away) moves about 0.75 Å inwards."]}, "run_times": {"this_property": ["Our DFT code, r²SCAN DFPT permittivity and Born charges with their ground state (8 atoms, 5×5×5 k-mesh, further k-points of its own for the field's response): 10 s on 16 vCPUs (AMD EPYC).", "Our DFT code, RPA@r²SCAN dielectric matrix at one q-point with its ground state (8 atoms, 9 k-points, 1,277 empty bands, 150 eV screening cutoff): 25 s on 16 vCPUs (AMD EPYC).", "Our DFT code, DD-RSH-CAM single point (8 atoms, 75 k-points): 27 s on 16 vCPUs (AMD EPYC).", "Our DFT code, DD-RSH-CAM's screened stand-in single point with band energies (8 atoms, 75 k-points, bands at 4 k-points): 54 s on 16 vCPUs (AMD EPYC).", "Our DFT code, r²SCAN single point (8 atoms, 75 k-points): 6 s on 4 vCPUs (AMD EPYC).", "Our DFT code, HSE06 single point with band energies (8 atoms, 75 k-points, bands at 4 k-points): 61 s on 16 vCPUs (AMD EPYC).", "Our DFT code, r²SCAN single point with band energies (8 atoms, 128 k-points, bands at 4 k-points): 9 s on 4 vCPUs (AMD EPYC).", "Our DFT code, r²SCAN DFPT Γ-point phonons, permittivity and Born charges with their ground state (8 atoms, 5×5×5 k-mesh, further k-points of its own for the field's response): 15 s on 16 vCPUs (AMD EPYC).", "pydefect, finite-size charge corrections, 23 runs: 2 to 3 s each on 4 vCPUs (AMD EPYC), summing to 54 s.", "Its runs, timed or not, include those on the perfect crystal, and the semilocal search for the defect's structures."]}}